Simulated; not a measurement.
{"formula": "CuGaSe2", "space_group": "I-42d", "property": "sound speeds, the Debye temperature, and rough estimates of the thermal conductivity", "method": {"name": "Christoffel's equation for sound, starting from the crystal as relaxed in PBE+D3", "program": "dft", "run_in": "PBE+D3", "by_quantity": ["Debye temperature, longitudinal speed of sound, transverse speed of sound: PBE+D3, from the elastic constants"], "in_general": "The elastic constants, from strained cells in the ground state's own method, give the speeds and the Debye temperature. Cahill's model gives the conductivity of a glass, and Slack's formula a rough one for the crystal, with no scattering calculated and the anharmonicity guessed from Poisson's ratio. In our test on 51 measured crystals, with r²SCAN's elastic constants, Slack's was typically off by a factor of 2.6, either way. The ground state's own program gives the stresses. Our own scripts fit the elastic constants to them, and apply the published formulas."}, "values": {"longitudinal_sound_speed_of_a_polycrystal_in_km/s": 4.39, "shear_sound_speed_of_a_polycrystal_in_km/s": 2.3, "Debye_mean_of_the_sound_speeds_in_km/s": 2.54, "highest_sound_speed_in_any_direction_in_km/s": 4.7, "lowest_sound_speed_in_any_direction_in_km/s": 1.79, "acoustic_impedance_of_a_polycrystal_in_MRayl": 24.5, "Debye_temperature_from_the_elastic_constants_in_K": 271, "least_lattice_thermal_conductivity_at_300_K_by_Cahill's_model_in_W/(m_K)": 0.6, "lattice_thermal_conductivity_at_300_K_by_Slack's_formula_in_W/(m_K)": 3.0}, "structure": {"cell": {"a": 5.595, "c": 11.104}, "sites": [["Cu", "4a", 0, 0, 0], ["Ga", "4b", 0, 0, 0.5], ["Se", "8d", 0.2432, 0.25, 0.125]], "relaxed_in": "PBE+D3", "starting_structure": "a measured one from the Crystallography Open Database"}, "notes_on_the_results": {"notes": ["Sound, from the elastic constants by the DFT code's PBE+D3: in a polycrystal 4.39 km/s lengthwise and 2.30 in shear, from a bulk modulus of 68.3 GPa, a shear modulus of 29.3 GPa and a density of 5.56 g/cm³. Its acoustic impedance is 24.5 MRayl.", "The three waves' speeds in km/s are 4.08, 2.72 and 2.70 along a; 4.06, 2.70 and 2.70 along c. Over all directions they range from 1.79 to 4.70.", "Debye temperature: 271 K, from a mean speed of 2.54 km/s, which is over the single crystal's directions and weights the slowest waves most.", "Cahill's model gives 0.60 W/(m K) at 300 K for the conductivity that its lattice would have as a glass, which is roughly the least that it could have.", "Slack's formula gives 3 W/(m K) at 300 K, for 8 atoms in the primitive cell and a Grüneisen parameter of 1.85, which is only guessed from Poisson's ratio, 0.31. No scattering of phonons was calculated."]}, "run_times": {"this_calculation": ["PBE+D3 relaxation in a fixed cell for the elastic constants, 4 runs (8 atoms, 12×12×12 k-mesh, 5 steps): 56 s to 3.4 min each on 16 vCPUs, summing to 9.3 min."]}}